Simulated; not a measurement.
{"material": "amorphous SiO₂/largely crystalline HfO₂ with an oxide layer of 50% Ac and 50% Tl, at 3.6×10¹⁴ cations/cm²", "family": "thinner and thicker dipole layers between amorphous silica and largely crystalline hafnia", "design": {"dopant": "Ac", "codopant": "Tl", "share": 50, "cations": 4}, "added_cations_1e14_per_cm2": {"Ac": 1.81, "Tl": 1.81}, "method": "Learned potentials made this structure. NEP89 quenched the two films, and PET-MAD relaxed them, and then, with every mass set to 25 u, melted the middle of the stack at 5000 K, held it at 3200 K for 4.5 ps, cooled it to 1400 K in 9 ps and then to 100 K, and relaxed it. r²SCAN at 500 eV (PAW, Γ point, dipole correction) then relaxed it for up to 12 steps, towards 0.12 eV/Å. Atoms tagged 0 stayed where the potentials put them, and those tagged 2 moved as one body. The undoped stacks' and crystalline oxides' values were calculated beforehand in the DFT code, with the same PAW files. A threshold shift is the vacuum step of a blank, which is the same stack with a layer of HfO₂, less this stack's. The blank's layer has as many cations as this one. What HSE06 adds to the blank is taken from a blank with eight. No cell was tested for whether bonds still join the silica to the hafnia.", "check_against_measurements": "At this dose the method failed its check. With La, Al and Y, mean shifts from the blank were 0.165 V off, where predicting no shift gives 0.166, though the three came out in the measured order. From the stack with no layer, which wasn't the check's zero, they were 0.05 V off. The measured values were interpolated or scaled from other doses, and the other elements and quantities are unchecked at this one. No measured shift was compared for Ac. No measured shift was compared for Tl.", "limits": "There is no silicon channel, gate metal or fixed charge, and the layer was put at the interface by hand. The potentials have no explicit long-range electrostatics. PET-MAD's energies favour large dipoles more than r²SCAN's do, so it probably exaggerates differences between layers. The slab's free faces can set its gap. The melt's height is fixed by an assumed volume for each oxide, which the added thickness mostly repeats.", "note": "This is one small glass. Its step scatters from glass to glass by 0.6 to 1.2 V, depending on the layer, so only the mean of many is a prediction. A state's shares are as the DFT code divides it among the atoms, and another division would give other shares.", "zero_of_the_shifts": "The blank only adds HfO₂ to HfO₂, which should shift nothing, yet its vacuum step lies 0.21 ± 0.05 V from that of the stack with no layer, for an unknown cause. So the zero of these shifts is unsure by about that much, and those from the blank were mostly more negative than the measured ones.", "threshold_shift_of_all_cells_V": {"mean": -0.551, "standard_error": 0.073, "cells": 127, "mean_from_the_stack_with_no_layer": -0.332}, "r2SCAN": {"vacuum_step_hafnia_less_silica_eV": -1.257, "slab_gap_eV": 3.421, "highest_filled_state_shares": {"O": 0.68, "Si": 0.04, "Hf": 0.01, "Tl": 0.27, "Ac": 0.0}, "lowest_empty_state_shares": {"O": 0.39, "Si": 0.0, "Hf": 0.61, "Tl": 0.0, "Ac": 0.0}, "threshold_shift_V": 0.564, "largest_force_left_eV_per_angstrom": 0.113, "dopants": {"Ac": {"effective_coordination_number": 4.95, "oxygen_bond_angstrom": 2.521, "share_of_its_oxygens_on_Si": 0.27, "share_of_its_oxygens_on_Hf": 0.82}, "Tl": {"effective_coordination_number": 4.06, "oxygen_bond_angstrom": 2.74, "share_of_its_oxygens_on_Si": 0.91, "share_of_its_oxygens_on_Hf": 0.45}}, "Si_O_Si_bridges": 43, "oxygens_on_one_Si": 10, "O_O_bonds": 0}, "structure_from_the_learned_potentials": {"cell_angstrom": [10.5, 10.5, 28.0], "elements": "O Si O O Si O O O O O O O Si Si O O Si Si O O Si O O O O O O Si Si O Si Si O Si Si Si O Si O O O Si Si O O O O O Si Si O O Si Si O O O O O O Si O O O O Si O O O O Si O O O O Hf O O Hf O O O O O O O Hf O O O O O O Hf O O O O Hf O O O Hf Hf O O Hf Hf O O O O O O O O Hf O Hf O Hf Hf O Hf O Hf O Hf O Hf Hf O Hf O O Hf O Hf Hf O O Hf O Hf O O O O Tl Ac Ac Tl", "tags": "11101010001001110000010010011111101100010101111100010010000101001011001012222211221111222121212211221211112221111112122212222121211121212221121111111111", "positions_angstrom": [[2.501, 5.439, 10.25], [2.063, 6.759, 11.06], [10.028, 2.147, 10.992], [10.174, 3.996, 5.262], [8.058, 1.178, 13.986], [6.128, 1.006, 5.74], [5.542, 1.538, 10.159], [4.032, 7.667, 8.363], [0.287, 7.834, 7.578], [8.171, 8.088, 7.927], [4.075, 9.396, 13.268], [9.475, 1.37, 5.653], [5.433, 10.312, 6.634], [3.204, 4.138, 9.597], [9.814, 8.599, 9.984], [8.17, 1.012, 12.372], [9.619, 8.668, 8.328], [2.504, 10.096, 6.896], [2.319, 4.42, 5.64], [2.261, 8.677, 6.094], [0.765, 8.012, 6.033], [6.874, 6.925, 9.994], [1.303, 0.606, 6.523], [10.314, 9.224, 5.422], [8.487, 7.492, 11.979], [5.412, 8.695, 6.316], [7.575, 3.194, 5.564], [1.562, 3.866, 13.629], [4.336, 8.441, 12.008], [3.292, 7.18, 12.053], [7.008, 6.871, 11.621], [8.405, 1.886, 11.027], [10.265, 4.37, 9.855], [4.936, 7.294, 7.059], [5.65, 2.875, 11.112], [0.61, 3.344, 10.743], [6.409, 2.52, 7.866], [6.594, 1.3, 8.927], [6.242, 6.45, 7.506], [2.041, 2.986, 9.998], [8.523, 5.543, 8.486], [9.948, 8.064, 11.564], [10.264, 0.127, 6.307], [8.043, 1.113, 9.633], [0.898, 4.03, 12.173], [2.648, 5.004, 13.946], [6.734, 5.555, 12.422], [5.909, 8.011, 12.213], [9.132, 2.937, 5.97], [0.816, 5.0, 5.894], [6.099, 10.469, 8.117], [1.98, 7.933, 9.965], [6.217, 2.586, 6.241], [9.75, 4.507, 8.36], [0.561, 6.828, 11.665], [9.269, 3.171, 7.574], [0.504, 5.069, 7.492], [4.152, 6.164, 6.182], [0.719, 6.55, 5.33], [4.178, 9.177, 10.551], [3.755, 4.588, 6.413], [4.625, 3.907, 10.356], [2.544, 9.824, 8.488], [3.454, 4.271, 7.977], [10.365, 9.079, 12.79], [7.463, 6.754, 8.499], [5.132, 2.609, 12.625], [7.307, 3.122, 11.091], [3.888, 0.28, 6.493], [4.923, 3.544, 5.914], [3.24, 8.665, 9.329], [9.679, 10.195, 7.77], [1.673, 0.395, 18.509], [2.758, 2.439, 20.718], [0.032, 2.431, 20.913], [4.162, 7.68, 21.208], [2.79, 0.682, 22.669], [8.041, 0.682, 22.67], [1.842, 5.864, 15.577], [1.87, 2.304, 13.896], [0.026, 5.927, 20.917], [8.036, 4.181, 22.684], [4.455, 0.586, 18.814], [1.361, 5.282, 17.518], [4.489, 1.672, 15.894], [4.273, 4.715, 18.72], [9.408, 4.178, 21.208], [2.786, 4.179, 22.679], [0.351, 0.676, 22.728], [3.555, 6.316, 16.58], [2.749, 5.925, 20.721], [6.886, 3.887, 17.745], [7.999, 5.925, 20.723], [5.606, 5.196, 17.168], [8.008, 2.441, 20.723], [0.032, 9.425, 20.909], [7.023, 9.689, 17.748], [4.193, 9.445, 16.719], [1.499, 2.43, 22.301], [8.038, 7.678, 22.674], [9.737, 2.207, 17.083], [5.597, 7.685, 22.738], [8.276, 8.035, 17.174], [0.449, 9.343, 18.755], [5.429, 4.424, 15.369], [6.406, 7.106, 16.981], [4.162, 4.182, 21.208], [6.75, 2.433, 22.305], [5.278, 9.43, 20.916], [10.039, 9.253, 17.009], [9.679, 0.699, 19.145], [1.322, 7.52, 18.774], [9.321, 7.813, 19.085], [9.967, 4.041, 19.122], [1.833, 2.429, 17.048], [0.347, 7.679, 22.733], [2.969, 6.208, 18.523], [5.602, 0.682, 22.731], [9.414, 7.676, 21.205], [5.594, 4.181, 22.737], [5.192, 9.308, 18.419], [4.167, 0.683, 21.204], [2.786, 7.678, 22.676], [6.746, 5.93, 22.308], [5.283, 2.434, 20.915], [0.497, 2.24, 18.622], [5.275, 5.933, 20.922], [0.537, 1.996, 15.501], [2.756, 9.429, 20.72], [10.262, 5.966, 18.537], [10.364, 9.172, 14.869], [0.541, 4.127, 14.933], [1.498, 9.426, 22.3], [0.96, 7.526, 15.125], [8.008, 9.429, 20.721], [3.104, 0.71, 16.946], [0.344, 4.177, 22.734], [9.418, 0.678, 21.203], [6.748, 9.43, 22.302], [1.484, 0.17, 15.619], [9.154, 6.24, 17.011], [1.494, 5.925, 22.305], [9.521, 0.771, 14.627], [5.579, 2.663, 14.559], [6.741, 0.404, 14.536], [8.434, 8.495, 15.198], [4.25, 7.667, 19.098], [7.626, 2.685, 14.464], [8.346, 5.301, 14.187], [5.796, 8.78, 14.829], [7.496, 1.785, 18.189], [2.295, 0.499, 12.134]]}, "structure_after_r2SCAN": {"cell_angstrom": [10.5, 10.5, 28.0], "elements": "O Si O O Si O O O O O O O Si Si O O Si Si O O Si O O O O O O Si Si O Si Si O Si Si Si O Si O O O Si Si O O O O O Si Si O O Si Si O O O O O O Si O O O O Si O O O O Si O O O O Hf O O Hf O O O O O O O Hf O O O O O O Hf O O O O Hf O O O Hf Hf O O Hf Hf O O O O O O O O Hf O Hf O Hf Hf O Hf O Hf O Hf O Hf Hf O Hf O O Hf O Hf Hf O O Hf O Hf O O O O Tl Ac Ac Tl", "tags": "11101010001001110000010010011111101100010101111100010010000101001011001012222211221111222121212211221211112221111112122212222121211121212221121111111111", "positions_angstrom": [[2.534, 5.39, 10.25], [2.04, 6.708, 11.019], [10.096, 2.044, 10.85], [10.174, 3.996, 5.262], [8.249, 1.124, 13.862], [6.128, 1.006, 5.74], [5.566, 1.523, 10.163], [4.032, 7.667, 8.363], [0.287, 7.834, 7.578], [8.171, 8.088, 7.927], [4.132, 9.362, 13.229], [9.475, 1.37, 5.653], [5.433, 10.312, 6.634], [3.251, 4.105, 9.585], [9.813, 8.578, 9.96], [8.268, 0.901, 12.251], [9.619, 8.668, 8.328], [2.504, 10.096, 6.896], [2.319, 4.42, 5.64], [2.261, 8.677, 6.094], [0.765, 8.012, 6.033], [6.842, 6.921, 9.968], [1.303, 0.606, 6.523], [10.314, 9.224, 5.422], [8.473, 7.463, 11.932], [5.412, 8.695, 6.316], [7.575, 3.194, 5.564], [1.763, 3.684, 13.476], [4.325, 8.374, 11.994], [3.219, 7.168, 12.049], [7.015, 6.785, 11.577], [8.476, 1.808, 10.927], [10.291, 4.328, 9.84], [4.936, 7.294, 7.059], [5.731, 2.876, 11.084], [0.663, 3.258, 10.648], [6.409, 2.52, 7.866], [6.594, 1.3, 8.927], [6.242, 6.45, 7.506], [2.1, 2.93, 9.912], [8.523, 5.543, 8.486], [9.946, 7.988, 11.501], [10.264, 0.127, 6.307], [8.062, 1.052, 9.552], [0.959, 3.875, 12.1], [2.834, 4.845, 13.739], [6.82, 5.411, 12.292], [5.87, 7.85, 12.198], [9.132, 2.937, 5.97], [0.816, 5.0, 5.894], [6.099, 10.469, 8.117], [1.965, 7.887, 9.928], [6.217, 2.586, 6.241], [9.75, 4.507, 8.36], [0.512, 6.709, 11.564], [9.269, 3.171, 7.574], [0.504, 5.069, 7.492], [4.152, 6.164, 6.182], [0.719, 6.55, 5.33], [4.181, 9.118, 10.542], [3.755, 4.588, 6.413], [4.681, 3.894, 10.334], [2.544, 9.824, 8.488], [3.454, 4.271, 7.977], [10.456, 8.995, 12.674], [7.463, 6.754, 8.499], [5.237, 2.574, 12.586], [7.398, 3.06, 11.012], [3.888, 0.28, 6.493], [4.923, 3.544, 5.914], [3.223, 8.647, 9.321], [9.679, 10.195, 7.77], [1.794, 0.134, 18.315], [2.821, 2.161, 20.476], [0.096, 2.152, 20.671], [4.226, 7.402, 20.966], [2.854, 0.404, 22.427], [8.105, 0.404, 22.427], [2.0, 5.707, 15.359], [2.108, 2.13, 13.722], [0.089, 5.649, 20.675], [8.099, 3.903, 22.442], [4.554, 0.299, 18.64], [1.45, 5.062, 17.259], [4.684, 1.473, 15.804], [4.337, 4.441, 18.535], [9.472, 3.899, 20.966], [2.85, 3.901, 22.436], [0.415, 0.397, 22.486], [3.679, 6.103, 16.392], [2.813, 5.646, 20.479], [7.053, 3.786, 17.686], [8.063, 5.647, 20.481], [5.746, 5.03, 17.073], [8.072, 2.163, 20.48], [0.096, 9.147, 20.667], [7.125, 9.498, 17.498], [4.302, 9.206, 16.569], [1.563, 2.152, 22.058], [8.102, 7.4, 22.432], [9.932, 1.981, 16.875], [5.661, 7.407, 22.496], [8.404, 7.841, 16.969], [0.586, 9.089, 18.569], [5.613, 4.229, 15.301], [6.506, 6.963, 16.892], [4.226, 3.903, 20.966], [6.814, 2.155, 22.063], [5.342, 9.152, 20.674], [10.185, 9.035, 16.829], [9.793, 0.433, 18.917], [1.407, 7.249, 18.572], [9.41, 7.55, 18.853], [10.073, 3.777, 18.893], [2.021, 2.208, 16.913], [0.411, 7.4, 22.491], [3.039, 5.94, 18.303], [5.665, 0.403, 22.488], [9.477, 7.398, 20.963], [5.658, 3.903, 22.495], [5.339, 9.021, 18.235], [4.231, 0.405, 20.962], [2.85, 7.4, 22.433], [6.809, 5.652, 22.066], [5.347, 2.156, 20.673], [0.64, 1.973, 18.439], [5.339, 5.655, 20.68], [0.761, 1.813, 15.337], [2.82, 9.15, 20.478], [10.333, 5.695, 18.271], [10.53, 9.035, 14.742], [0.766, 3.928, 14.792], [1.562, 9.147, 22.058], [1.107, 7.37, 14.927], [8.072, 9.15, 20.479], [3.294, 0.492, 16.823], [0.408, 3.899, 22.492], [9.482, 0.399, 20.961], [6.812, 9.152, 22.06], [1.642, -0.034, 15.438], [9.232, 6.019, 16.752], [1.558, 5.647, 22.062], [9.704, 0.657, 14.449], [5.779, 2.49, 14.472], [6.923, 0.416, 14.486], [8.572, 8.353, 15.017], [4.346, 7.386, 18.872], [7.848, 2.648, 14.292], [8.64, 5.164, 13.896], [5.95, 8.735, 14.717], [7.654, 1.602, 17.925], [2.222, 0.322, 11.966]]}, "run_times": ["melt and quench of 2 cells with the learned potential PET-MAD, 64 runs (152 atoms): 2,760 to 8,044 s each on 4 vCPUs (AMD EPYC).", "r²SCAN relaxation, 127 runs (152 atoms): 263 to 1,882 s each on 16 vCPUs (AMD EPYC, Intel Xeon).", "HSE06 single point, 4 runs (152 atoms): 665 to 1,235 s each on 16 vCPUs (AMD EPYC, Intel Xeon)."]}